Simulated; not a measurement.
{"material": "amorphous Ta₀.₇Hf₀.₃O₂.₃₅ on GaN", "family": "amorphous insulators on GaN and silicon carbide", "design": {"channel": "GaN", "host": "Ta", "guest": "Hf", "share": 0.3, "nitrogen": 0}, "what": "one periodic stack of amorphous Ta₀.₇Hf₀.₃O₂.₃₅ and GaN(0001), with two interfaces", "formula": "Ga120Hf9Ta22H18N120O82", "method": "Quenched from the melt with the learned potential PET-MAD, and partly relaxed in r²SCAN with the channel's inner planes held. The barriers use this stack's line-up, HSE06 edges for the channel, and dielectric-dependent PBE0 edges for the vibrating glass. The channel is two mirrored halves, whose backs are capped with hydrogen and face each other across a gap.", "check_against_measurements": {"summary": "Barriers for holes were compared with 18 photoemission values from three groups, mostly of simple oxides on GaN. A change of insulator within one group's values was 0.63 eV off, against 1.03 eV for predicting no change, but among the metal oxides alone it was hardly better than predicting no change. Barriers for electrons failed the same check (1.6 eV off, no better than no change), and oxynitrides, the interface's own dipole and the other properties are unchecked.", "properties": {"barrier for holes": {"bar": "missed, with an error in a change of 0.63 eV, where 0.5 was allowed and predicting no change gives 1.03", "least_change_taken_as_resolved": "0.65 eV"}}, "failed": {"barrier for electrons": "an error in a change of 1.63 eV, against a bar of 0.50 and 1.60 for predicting no change"}}, "known_limit": "Against 12 measured cases on GaN and SiC, ten of this method's conduction edges were within about 0.8 eV, as often high as low. MgO's was about 3 eV too low, and that of an oxide of Al and Ti 1.5 eV too high. So a change in the barrier for electrons between insulators was no better than predicting none.", "caveats": ["By our own rule, a cell is partly crystallised if its cations' strongest Bragg peak is over half a perfect crystal's. Glassy ones have 0.15 to 0.4 of it, and some lie between.", "The hybrid's gaps of these glasses can miss those of real films by about 2 eV either way. Silica's is 9.9 eV against a measured 8.9 (Afanas'ev and Stesmans, 2000), and MgO's barriers on GaN are 2.3 eV for holes and 0.1 for electrons, against a measured 1.2 and 2.8 (Supardan and colleagues, 2019)."], "against_photoemission": "This very pair wasn't compared. In the check's Ta₂O₅ on GaN, the insulator's conduction edge over the channel's valence edge is 0.78 eV above one group's measured value, and the barrier for holes is 0.44 eV above one group's measured value. This design may miss by another amount.", "quench_ps": 13.8, "partly_crystallised": false, "strongest_bragg_peak_of_the_cations": 0.384, "barriers_ev": {"electrons": 1.423, "holes": 1.167}, "r2scan_gap_at_one_k_point_ev": 2.33, "largest_force_left_ev_angstrom": 0.093, "structure_from_learned_potential": {"lattice_angstrom": [[9.567, 5.524, 0.0], [-9.567, 5.524, 0.0], [0.0, 0.0, 46.516]], "sites_fractional": [["Ga", 0.9975, 0.4977, 0.6029], ["Ga", 0.1579, 0.831, 0.6067], ["Ga", 0.0034, 0.0067, 0.6022], ["Ga", 0.1663, 0.335, 0.603], ["Ga", 0.3292, 0.6646, 0.6018], ["Ga", 0.3321, 0.1707, 0.602], ["Ga", 0.4967, 0.5018, 0.6041], ["Ga", 0.669, 0.8355, 0.6016], ["Ga", 0.5027, 0.0075, 0.6007], ["Ga", 0.6674, 0.3365, 0.6016], ["Ga", 0.8291, 0.6655, 0.6024], ["Ga", 0.8326, 0.1669, 0.6025], ["N", 0.1632, 0.6693, 0.5904], ["N", 0.3278, 0.9977, 0.5911], ["N", 0.1671, 0.1709, 0.588], ["N", 0.3303, 0.5002, 0.5885], ["N", 0.4987, 0.8352, 0.5895], ["N", 0.5007, 0.3367, 0.5894], ["N", 0.6643, 0.6667, 0.5892], ["N", 0.8342, 0.0022, 0.5885], ["N", 0.6691, 0.1708, 0.5879], ["N", 0.834, 0.5023, 0.5889], ["N", 0.9973, 0.8349, 0.5901], ["N", 0.9988, 0.3321, 0.5889], ["Ga", 0.1659, 0.6675, 0.5479], ["Ga", 0.3314, 0.999, 0.548], ["Ga", 0.1664, 0.1677, 0.5468], ["Ga", 0.3329, 0.4995, 0.5471], ["Ga", 0.4999, 0.8332, 0.5472], ["Ga", 0.5001, 0.3341, 0.5474], ["Ga", 0.6662, 0.6661, 0.5473], ["Ga", 0.8338, 0.0007, 0.547], ["Ga", 0.6677, 0.1674, 0.5465], ["Ga", 0.8337, 0.5003, 0.5471], ["Ga", 0.0001, 0.8337, 0.5479], ["Ga", 0.0002, 0.3331, 0.5473], ["N", 0.0, 0.5, 0.5336], ["N", 0.1667, 0.8333, 0.5336], ["N", 0.0, 0.0, 0.5336], ["N", 0.1667, 0.3333, 0.5336], ["N", 0.3333, 0.6667, 0.5336], ["N", 0.3333, 0.1667, 0.5336], ["N", 0.5, 0.5, 0.5336], ["N", 0.6667, 0.8333, 0.5336], ["N", 0.5, 0.0, 0.5336], ["N", 0.6667, 0.3333, 0.5336], ["N", 0.8333, 0.6667, 0.5336], ["N", 0.8333, 0.1667, 0.5336], ["Ga", 0.0, 0.5, 0.4915], ["Ga", 0.1667, 0.8333, 0.4915], ["Ga", 0.0, 0.0, 0.4915], ["Ga", 0.1667, 0.3333, 0.4915], ["Ga", 0.3333, 0.6667, 0.4915], ["Ga", 0.3333, 0.1667, 0.4915], ["Ga", 0.5, 0.5, 0.4915], ["Ga", 0.6667, 0.8333, 0.4915], ["Ga", 0.5, 0.0, 0.4915], ["Ga", 0.6667, 0.3333, 0.4915], ["Ga", 0.8333, 0.6667, 0.4915], ["Ga", 0.8333, 0.1667, 0.4915], ["N", 0.1667, 0.6667, 0.4778], ["N", 0.3333, 1.0, 0.4778], ["N", 0.1667, 0.1667, 0.4778], ["N", 0.3333, 0.5, 0.4778], ["N", 0.5, 0.8333, 0.4778], ["N", 0.5, 0.3333, 0.4778], ["N", 0.6667, 0.6667, 0.4778], ["N", 0.8333, 1.0, 0.4778], ["N", 0.6667, 0.1667, 0.4778], ["N", 0.8333, 0.5, 0.4778], ["N", 0.0, 0.8333, 0.4778], ["N", 1.0, 0.3333, 0.4778], ["Ga", 0.1667, 0.6667, 0.4357], ["Ga", 0.3333, 1.0, 0.4357], ["Ga", 0.1667, 0.1667, 0.4357], ["Ga", 0.3333, 0.5, 0.4357], ["Ga", 0.5, 0.8333, 0.4357], ["Ga", 0.5, 0.3333, 0.4357], ["Ga", 0.6667, 0.6667, 0.4357], ["Ga", 0.8333, 1.0, 0.4357], ["Ga", 0.6667, 0.1667, 0.4357], ["Ga", 0.8333, 0.5, 0.4357], ["Ga", 0.0, 0.8333, 0.4357], ["Ga", 1.0, 0.3333, 0.4357], ["N", 0.0, 0.5, 0.4219], ["N", 0.1667, 0.8333, 0.4219], ["N", 0.0, 0.0, 0.4219], ["N", 0.1667, 0.3333, 0.4219], ["N", 0.3333, 0.6667, 0.4219], ["N", 0.3333, 0.1667, 0.4219], ["N", 0.5, 0.5, 0.4219], ["N", 0.6667, 0.8333, 0.4219], ["N", 0.5, 0.0, 0.4219], ["N", 0.6667, 0.3333, 0.4219], ["N", 0.8333, 0.6667, 0.4219], ["N", 0.8333, 0.1667, 0.4219], ["Ga", 0.0, 0.5, 0.3798], ["Ga", 0.1667, 0.8333, 0.3798], ["Ga", 0.0, 0.0, 0.3798], ["Ga", 0.1667, 0.3333, 0.3798], ["Ga", 0.3333, 0.6667, 0.3798], ["Ga", 0.3333, 0.1667, 0.3798], ["Ga", 0.5, 0.5, 0.3798], ["Ga", 0.6667, 0.8333, 0.3798], ["Ga", 0.5, 0.0, 0.3798], ["Ga", 0.6667, 0.3333, 0.3798], ["Ga", 0.8333, 0.6667, 0.3798], ["Ga", 0.8333, 0.1667, 0.3798], ["N", 0.1667, 0.6667, 0.3661], ["N", 0.3333, 1.0, 0.3661], ["N", 0.1667, 0.1667, 0.3661], ["N", 0.3333, 0.5, 0.3661], ["N", 0.5, 0.8333, 0.3661], ["N", 0.5, 0.3333, 0.3661], ["N", 0.6667, 0.6667, 0.3661], ["N", 0.8333, 1.0, 0.3661], ["N", 0.6667, 0.1667, 0.3661], ["N", 0.8333, 0.5, 0.3661], ["N", 0.0, 0.8333, 0.3661], ["N", 1.0, 0.3333, 0.3661], ["H", 0.3333, 1.0, 0.3442], ["H", 0.1667, 0.1667, 0.3442], ["H", 0.3333, 0.5, 0.3442], ["H", 0.5, 0.8333, 0.3442], ["H", 0.6667, 0.6667, 0.3442], ["H", 0.6667, 0.1667, 0.3442], ["H", 0.8333, 0.5, 0.3442], ["H", 0.0, 0.8333, 0.3442], ["H", 1.0, 0.3333, 0.3442], ["Ga", 0.0001, 0.5028, 0.0004], ["Ga", 0.1651, 0.8291, 0.0021], ["Ga", 0.0006, 0.0066, 0.9973], ["Ga", 0.1667, 0.334, 0.9997], ["Ga", 0.3321, 0.6658, 0.0002], ["Ga", 0.3359, 0.1682, 0.0], ["Ga", 0.5003, 0.4966, 0.0012], ["Ga", 0.6669, 0.8356, 0.9993], ["Ga", 0.5009, 0.0022, 0.0023], ["Ga", 0.6686, 0.3334, 0.0004], ["Ga", 0.8319, 0.6724, 0.9987], ["Ga", 0.8341, 0.1723, 0.999], ["N", 0.1665, 0.6627, 0.0154], ["N", 0.3316, 0.9994, 0.0137], ["N", 0.168, 0.1673, 0.0128], ["N", 0.3336, 0.498, 0.014], ["N", 0.4996, 0.8328, 0.0138], ["N", 0.5027, 0.3325, 0.0146], ["N", 0.6632, 0.6681, 0.0136], ["N", 0.8337, 0.004, 0.0129], ["N", 0.6694, 0.1699, 0.0148], ["N", 0.8326, 0.5054, 0.0131], ["N", 0.0005, 0.8392, 0.0128], ["N", 0.0007, 0.3349, 0.0134], ["Ga", 0.1668, 0.6655, 0.0565], ["Ga", 0.3331, 0.0001, 0.0559], ["Ga", 0.1664, 0.1663, 0.0552], ["Ga", 0.3332, 0.4995, 0.0557], ["Ga", 0.5001, 0.8325, 0.0557], ["Ga", 0.5007, 0.3333, 0.0561], ["Ga", 0.6664, 0.6671, 0.0555], ["Ga", 0.8338, 0.0009, 0.0551], ["Ga", 0.6679, 0.1676, 0.0562], ["Ga", 0.8332, 0.5012, 0.0553], ["Ga", 0.9996, 0.8346, 0.0551], ["Ga", 0.0, 0.3334, 0.0555], ["N", 0.0, 0.5, 0.0696], ["N", 0.1667, 0.8333, 0.0696], ["N", 0.0, 0.0, 0.0696], ["N", 0.1667, 0.3333, 0.0696], ["N", 0.3333, 0.6667, 0.0696], ["N", 0.3333, 0.1667, 0.0696], ["N", 0.5, 0.5, 0.0696], ["N", 0.6667, 0.8333, 0.0696], ["N", 0.5, 0.0, 0.0696], ["N", 0.6667, 0.3333, 0.0696], ["N", 0.8333, 0.6667, 0.0696], ["N", 0.8333, 0.1667, 0.0696], ["Ga", 0.0, 0.5, 0.1117], ["Ga", 0.1667, 0.8333, 0.1117], ["Ga", 0.0, 0.0, 0.1117], ["Ga", 0.1667, 0.3333, 0.1117], ["Ga", 0.3333, 0.6667, 0.1117], ["Ga", 0.3333, 0.1667, 0.1117], ["Ga", 0.5, 0.5, 0.1117], ["Ga", 0.6667, 0.8333, 0.1117], ["Ga", 0.5, 0.0, 0.1117], ["Ga", 0.6667, 0.3333, 0.1117], ["Ga", 0.8333, 0.6667, 0.1117], ["Ga", 0.8333, 0.1667, 0.1117], ["N", 0.1667, 0.6667, 0.1254], ["N", 0.3333, 1.0, 0.1254], ["N", 0.1667, 0.1667, 0.1254], ["N", 0.3333, 0.5, 0.1254], ["N", 0.5, 0.8333, 0.1254], ["N", 0.5, 0.3333, 0.1254], ["N", 0.6667, 0.6667, 0.1254], ["N", 0.8333, 1.0, 0.1254], ["N", 0.6667, 0.1667, 0.1254], ["N", 0.8333, 0.5, 0.1254], ["N", 0.0, 0.8333, 0.1254], ["N", 1.0, 0.3333, 0.1254], ["Ga", 0.1667, 0.6667, 0.1675], ["Ga", 0.3333, 1.0, 0.1675], ["Ga", 0.1667, 0.1667, 0.1675], ["Ga", 0.3333, 0.5, 0.1675], ["Ga", 0.5, 0.8333, 0.1675], ["Ga", 0.5, 0.3333, 0.1675], ["Ga", 0.6667, 0.6667, 0.1675], ["Ga", 0.8333, 1.0, 0.1675], ["Ga", 0.6667, 0.1667, 0.1675], ["Ga", 0.8333, 0.5, 0.1675], ["Ga", 0.0, 0.8333, 0.1675], ["Ga", 1.0, 0.3333, 0.1675], ["N", 0.0, 0.5, 0.1813], ["N", 0.1667, 0.8333, 0.1813], ["N", 0.0, 0.0, 0.1813], ["N", 0.1667, 0.3333, 0.1813], ["N", 0.3333, 0.6667, 0.1813], ["N", 0.3333, 0.1667, 0.1813], ["N", 0.5, 0.5, 0.1813], ["N", 0.6667, 0.8333, 0.1813], ["N", 0.5, 0.0, 0.1813], ["N", 0.6667, 0.3333, 0.1813], ["N", 0.8333, 0.6667, 0.1813], ["N", 0.8333, 0.1667, 0.1813], ["Ga", 0.0, 0.5, 0.2233], ["Ga", 0.1667, 0.8333, 0.2233], ["Ga", 0.0, 0.0, 0.2233], ["Ga", 0.1667, 0.3333, 0.2233], ["Ga", 0.3333, 0.6667, 0.2233], ["Ga", 0.3333, 0.1667, 0.2233], ["Ga", 0.5, 0.5, 0.2233], ["Ga", 0.6667, 0.8333, 0.2233], ["Ga", 0.5, 0.0, 0.2233], ["Ga", 0.6667, 0.3333, 0.2233], ["Ga", 0.8333, 0.6667, 0.2233], ["Ga", 0.8333, 0.1667, 0.2233], ["N", 0.1667, 0.6667, 0.2371], ["N", 0.3333, 1.0, 0.2371], ["N", 0.1667, 0.1667, 0.2371], ["N", 0.3333, 0.5, 0.2371], ["N", 0.5, 0.8333, 0.2371], ["N", 0.5, 0.3333, 0.2371], ["N", 0.6667, 0.6667, 0.2371], ["N", 0.8333, 1.0, 0.2371], ["N", 0.6667, 0.1667, 0.2371], ["N", 0.8333, 0.5, 0.2371], ["N", 0.0, 0.8333, 0.2371], ["N", 1.0, 0.3333, 0.2371], ["H", 0.3333, 1.0, 0.259], ["H", 0.1667, 0.1667, 0.259], ["H", 0.3333, 0.5, 0.259], ["H", 0.5, 0.8333, 0.259], ["H", 0.6667, 0.6667, 0.259], ["H", 0.6667, 0.1667, 0.259], ["H", 0.8333, 0.5, 0.259], ["H", 0.0, 0.8333, 0.259], ["H", 1.0, 0.3333, 0.259], ["O", 0.1017, 0.9608, 0.8093], ["O", 0.9629, 0.3201, 0.9112], ["O", 0.8985, 0.86, 0.6842], ["O", 0.2821, 0.1039, 0.8541], ["O", 0.8264, 0.1908, 0.9581], ["O", 0.5281, 0.4852, 0.7697], ["Ta", 0.1331, 0.7682, 0.9265], ["O", 0.0378, 0.6875, 0.8276], ["O", 0.9978, 0.4691, 0.6416], ["O", 0.8248, 0.5154, 0.8559], ["O", 0.5182, 0.459, 0.9087], ["O", 0.2114, 0.4841, 0.8063], ["Ta", 0.4246, 0.7707, 0.8809], ["O", 0.8189, 0.6442, 0.6424], ["O", 0.2292, 0.0559, 0.6928], ["Hf", 0.6483, 0.696, 0.7741], ["Ta", 0.5263, 0.8569, 0.7227], ["O", 0.3502, 0.7063, 0.7372], ["Hf", 0.3494, 0.5053, 0.9396], ["Ta", 0.676, 0.1942, 0.6662], ["O", 0.0733, 0.1907, 0.8069], ["O", 0.6492, 0.8355, 0.7463], ["O", 0.8324, 0.163, 0.6433], ["Ta", 0.5084, 0.3124, 0.9362], ["O", 0.6958, 0.3912, 0.7448], ["Ta", 0.8606, 0.5667, 0.7437], ["O", 0.221, 0.8657, 0.7296], ["O", 0.6895, 0.8711, 0.9589], ["Ta", 0.1934, 0.1749, 0.6695], ["O", 0.0159, 0.0389, 0.6414], ["O", 0.4148, 0.1938, 0.9053], ["O", 0.7702, 0.7149, 0.8971], ["O", 0.9824, 0.5875, 0.9078], ["Ta", 0.8483, 0.366, 0.9323], ["O", 0.6172, 0.2847, 0.8004], ["Ta", 0.0624, 0.3276, 0.8317], ["O", 0.6927, 0.1648, 0.9104], ["O", 0.4369, 0.6288, 0.9028], ["Ta", 0.1942, 0.7133, 0.7517], ["O", 0.1241, 0.8435, 0.877], ["O", 0.1701, 0.3366, 0.9595], ["O", 0.4889, 0.7072, 0.6906], ["Ta", 0.2143, 0.154, 0.8208], ["O", 0.533, 0.1707, 0.6904], ["Hf", 0.0439, 0.2014, 0.9269], ["O", 0.4012, 0.8944, 0.6902], ["Ta", 0.9754, 0.7701, 0.8022], ["O", 0.0321, 0.8609, 0.9252], ["O", 0.4182, 0.6279, 0.8514], ["O", 0.916, 0.6174, 0.7029], ["Ta", 0.7012, 0.5343, 0.8846], ["O", 0.3691, 0.189, 0.961], ["O", 0.4848, 0.4639, 0.9609], ["O", 0.3569, 0.2325, 0.7951], ["O", 0.9208, 0.1764, 0.8556], ["O", 0.5335, 0.0161, 0.9638], ["O", 0.2356, 0.316, 0.8469], ["Hf", 0.8466, 0.9985, 0.668], ["O", 0.7111, 0.4065, 0.9114], ["O", 0.517, 0.8853, 0.9137], ["Ta", 0.7837, 0.3963, 0.8212], ["O", 0.6816, 0.863, 0.6412], ["O", 0.1009, 0.4762, 0.8576], ["O", 0.5406, 0.0292, 0.6403], ["O", 0.3432, 0.6728, 0.6416], ["O", 0.5996, 0.9397, 0.8629], ["Ta", 0.2287, 0.0313, 0.8923], ["Ta", 0.949, 0.7343, 0.6703], ["O", 0.3321, 0.643, 0.9615], ["O", 0.1487, 0.7662, 0.9653], ["O", 0.4122, 0.1817, 0.7412], ["O", 0.8138, 0.7072, 0.9613], ["O", 0.478, 0.5145, 0.642], ["O", 0.5649, 0.4815, 0.8559], ["O", 0.1678, 0.3446, 0.6435], ["Hf", 0.3843, 0.4554, 0.8747], ["O", 0.1092, 0.808, 0.6466], ["Hf", 0.0829, 0.6456, 0.8672], ["O", 0.2958, 0.9428, 0.9191], ["Hf", 0.8507, 0.8512, 0.9332], ["O", 0.9183, 0.3509, 0.8117], ["O", 0.4999, 0.7165, 0.7964], ["Ta", 0.5245, 0.3162, 0.7686], ["O", 0.2615, 0.7515, 0.7894], ["O", 0.5054, 0.9989, 0.7388], ["O", 0.164, 0.4895, 0.6891], ["O", 0.0137, 0.1768, 0.6849], ["Hf", 0.354, 0.5204, 0.6705], ["Ta", 0.0161, 0.3569, 0.6693], ["O", 0.3101, 0.1831, 0.6403], ["O", 0.8325, 0.5378, 0.7918], ["Ta", 0.7453, 0.1162, 0.8738], ["Ta", 0.3359, 0.6661, 0.8154], ["O", 0.775, 0.6728, 0.7453], ["O", 0.2447, 0.704, 0.8991], ["O", 0.6638, 0.3214, 0.9597], ["O", 0.6714, 0.9859, 0.6896], ["O", 0.8402, 0.3026, 0.6886], ["O", 0.0315, 0.5427, 0.7454], ["O", 0.9873, 0.0361, 0.9577], ["O", 0.3112, 0.3386, 0.6891], ["O", 0.2362, 0.3685, 0.9073], ["Ta", 0.3736, 0.0355, 0.7132], ["Ta", 0.6567, 0.008, 0.9386], ["O", 0.1106, 0.1004, 0.9013], ["O", 0.8014, 0.7642, 0.8033], ["O", 0.7128, 0.2353, 0.8515], ["O", 0.0256, 0.7497, 0.765], ["O", 0.8258, 0.0246, 0.9122], ["Hf", 0.4983, 0.8456, 0.6594], ["O", 0.68, 0.3212, 0.6408], ["O", 0.9606, 0.4764, 0.9614], ["O", 0.305, 0.7681, 0.8475]]}, "structure_after_r2scan": {"lattice_angstrom": [[9.567, 5.524, 0.0], [-9.567, 5.524, 0.0], [0.0, 0.0, 46.516]], "sites_fractional": [["Ga", 0.9996, 0.4963, 0.6036], ["Ga", 0.159, 0.8288, 0.6069], ["Ga", 0.0051, 0.005, 0.6024], ["Ga", 0.1681, 0.3335, 0.603], ["Ga", 0.3315, 0.6632, 0.602], ["Ga", 0.3336, 0.169, 0.6023], ["Ga", 0.4988, 0.5, 0.6041], ["Ga", 0.6714, 0.8343, 0.6017], ["Ga", 0.5045, 0.0057, 0.6013], ["Ga", 0.6693, 0.3348, 0.6024], ["Ga", 0.8306, 0.664, 0.6026], ["Ga", 0.8345, 0.1655, 0.6029], ["N", 0.165, 0.6675, 0.5906], ["N", 0.3296, 0.9961, 0.5913], ["N", 0.1689, 0.1697, 0.5881], ["N", 0.3324, 0.4989, 0.5886], ["N", 0.5011, 0.8342, 0.5896], ["N", 0.5027, 0.3347, 0.5897], ["N", 0.6661, 0.6655, 0.5892], ["N", 0.8364, 0.0015, 0.5887], ["N", 0.6708, 0.1694, 0.5882], ["N", 0.8358, 0.5006, 0.5893], ["N", 0.9988, 0.8333, 0.5902], ["N", 0.0005, 0.3312, 0.5892], ["Ga", 0.1661, 0.6672, 0.5481], ["Ga", 0.3317, 0.9987, 0.5482], ["Ga", 0.1667, 0.1676, 0.5469], ["Ga", 0.3331, 0.4993, 0.5472], ["Ga", 0.5002, 0.8332, 0.5474], ["Ga", 0.5005, 0.334, 0.5476], ["Ga", 0.6664, 0.6661, 0.5474], ["Ga", 0.8342, 0.0007, 0.5471], ["Ga", 0.6679, 0.1675, 0.5468], ["Ga", 0.834, 0.5001, 0.5474], ["Ga", 0.0002, 0.8334, 0.5479], ["Ga", 0.0003, 0.333, 0.5475], ["N", 0.0, 0.5, 0.5336], ["N", 0.1667, 0.8333, 0.5336], ["N", 0.0, 0.0, 0.5336], ["N", 0.1667, 0.3333, 0.5336], ["N", 0.3333, 0.6667, 0.5336], ["N", 0.3333, 0.1667, 0.5336], ["N", 0.5, 0.5, 0.5336], ["N", 0.6667, 0.8333, 0.5336], ["N", 0.5, 0.0, 0.5336], ["N", 0.6667, 0.3333, 0.5336], ["N", 0.8333, 0.6667, 0.5336], ["N", 0.8333, 0.1667, 0.5336], ["Ga", 0.0, 0.5, 0.4915], ["Ga", 0.1667, 0.8333, 0.4915], ["Ga", 0.0, 0.0, 0.4915], ["Ga", 0.1667, 0.3333, 0.4915], ["Ga", 0.3333, 0.6667, 0.4915], ["Ga", 0.3333, 0.1667, 0.4915], ["Ga", 0.5, 0.5, 0.4915], ["Ga", 0.6667, 0.8333, 0.4915], ["Ga", 0.5, 0.0, 0.4915], ["Ga", 0.6667, 0.3333, 0.4915], ["Ga", 0.8333, 0.6667, 0.4915], ["Ga", 0.8333, 0.1667, 0.4915], ["N", 0.1667, 0.6667, 0.4778], ["N", 0.3333, 1.0, 0.4778], ["N", 0.1667, 0.1667, 0.4778], ["N", 0.3333, 0.5, 0.4778], ["N", 0.5, 0.8333, 0.4778], ["N", 0.5, 0.3333, 0.4778], ["N", 0.6667, 0.6667, 0.4778], ["N", 0.8333, 1.0, 0.4778], ["N", 0.6667, 0.1667, 0.4778], ["N", 0.8333, 0.5, 0.4778], ["N", 0.0, 0.8333, 0.4778], ["N", 1.0, 0.3333, 0.4778], ["Ga", 0.1667, 0.6667, 0.4357], ["Ga", 0.3333, 1.0, 0.4357], ["Ga", 0.1667, 0.1667, 0.4357], ["Ga", 0.3333, 0.5, 0.4357], ["Ga", 0.5, 0.8333, 0.4357], ["Ga", 0.5, 0.3333, 0.4357], ["Ga", 0.6667, 0.6667, 0.4357], ["Ga", 0.8333, 1.0, 0.4357], ["Ga", 0.6667, 0.1667, 0.4357], ["Ga", 0.8333, 0.5, 0.4357], ["Ga", 0.0, 0.8333, 0.4357], ["Ga", 1.0, 0.3333, 0.4357], ["N", 0.0, 0.5, 0.4219], ["N", 0.1667, 0.8333, 0.4219], ["N", 0.0, 0.0, 0.4219], ["N", 0.1667, 0.3333, 0.4219], ["N", 0.3333, 0.6667, 0.4219], ["N", 0.3333, 0.1667, 0.4219], ["N", 0.5, 0.5, 0.4219], ["N", 0.6667, 0.8333, 0.4219], ["N", 0.5, 0.0, 0.4219], ["N", 0.6667, 0.3333, 0.4219], ["N", 0.8333, 0.6667, 0.4219], ["N", 0.8333, 0.1667, 0.4219], ["Ga", 0.0, 0.5, 0.3798], ["Ga", 0.1667, 0.8333, 0.3798], ["Ga", 0.0, 0.0, 0.3798], ["Ga", 0.1667, 0.3333, 0.3798], ["Ga", 0.3333, 0.6667, 0.3798], ["Ga", 0.3333, 0.1667, 0.3798], ["Ga", 0.5, 0.5, 0.3798], ["Ga", 0.6667, 0.8333, 0.3798], ["Ga", 0.5, 0.0, 0.3798], ["Ga", 0.6667, 0.3333, 0.3798], ["Ga", 0.8333, 0.6667, 0.3798], ["Ga", 0.8333, 0.1667, 0.3798], ["N", 0.1667, 0.6667, 0.3661], ["N", 0.3333, 1.0, 0.3661], ["N", 0.1667, 0.1667, 0.3661], ["N", 0.3333, 0.5, 0.3661], ["N", 0.5, 0.8333, 0.3661], ["N", 0.5, 0.3333, 0.3661], ["N", 0.6667, 0.6667, 0.3661], ["N", 0.8333, 1.0, 0.3661], ["N", 0.6667, 0.1667, 0.3661], ["N", 0.8333, 0.5, 0.3661], ["N", 0.0, 0.8333, 0.3661], ["N", 1.0, 0.3333, 0.3661], ["H", 0.3333, 1.0, 0.3442], ["H", 0.1667, 0.1667, 0.3442], ["H", 0.3333, 0.5, 0.3442], ["H", 0.5, 0.8333, 0.3442], ["H", 0.6667, 0.6667, 0.3442], ["H", 0.6667, 0.1667, 0.3442], ["H", 0.8333, 0.5, 0.3442], ["H", 0.0, 0.8333, 0.3442], ["H", 1.0, 0.3333, 0.3442], ["Ga", 0.9986, 0.5011, 0.0004], ["Ga", 0.164, 0.8273, 0.0017], ["Ga", 0.9999, 0.0058, 0.9974], ["Ga", 0.1658, 0.3334, 1.0], ["Ga", 0.3323, 0.6649, 0.0003], ["Ga", 0.3348, 0.1668, 0.0003], ["Ga", 0.499, 0.4947, 0.0015], ["Ga", 0.6665, 0.8345, 0.9993], ["Ga", 0.5002, 0.0008, 0.0026], ["Ga", 0.6671, 0.3322, 0.0005], ["Ga", 0.832, 0.6716, 0.9985], ["Ga", 0.8327, 0.1705, 0.999], ["N", 0.1658, 0.6613, 0.0152], ["N", 0.3306, 0.9976, 0.0137], ["N", 0.1672, 0.1667, 0.013], ["N", 0.3331, 0.4971, 0.0142], ["N", 0.4997, 0.8318, 0.014], ["N", 0.5019, 0.3312, 0.0148], ["N", 0.6632, 0.6668, 0.0133], ["N", 0.8331, 0.003, 0.0129], ["N", 0.6688, 0.169, 0.0148], ["N", 0.8318, 0.5043, 0.0131], ["N", 0.0002, 0.8385, 0.0128], ["N", 0.9994, 0.3335, 0.0135], ["Ga", 0.1667, 0.6653, 0.0564], ["Ga", 0.3328, 0.9998, 0.0559], ["Ga", 0.1662, 0.1663, 0.0552], ["Ga", 0.3331, 0.4995, 0.0558], ["Ga", 0.5002, 0.8324, 0.0558], ["Ga", 0.5005, 0.3331, 0.0562], ["Ga", 0.6664, 0.667, 0.0554], ["Ga", 0.8336, 0.0008, 0.0551], ["Ga", 0.6679, 0.1676, 0.0562], ["Ga", 0.8331, 0.5011, 0.0553], ["Ga", 0.9995, 0.8345, 0.0551], ["Ga", 0.9998, 0.3332, 0.0555], ["N", 0.0, 0.5, 0.0696], ["N", 0.1667, 0.8333, 0.0696], ["N", 0.0, 0.0, 0.0696], ["N", 0.1667, 0.3333, 0.0696], ["N", 0.3333, 0.6667, 0.0696], ["N", 0.3333, 0.1667, 0.0696], ["N", 0.5, 0.5, 0.0696], ["N", 0.6667, 0.8333, 0.0696], ["N", 0.5, 0.0, 0.0696], ["N", 0.6667, 0.3333, 0.0696], ["N", 0.8333, 0.6667, 0.0696], ["N", 0.8333, 0.1667, 0.0696], ["Ga", 0.0, 0.5, 0.1117], ["Ga", 0.1667, 0.8333, 0.1117], ["Ga", 0.0, 0.0, 0.1117], ["Ga", 0.1667, 0.3333, 0.1117], ["Ga", 0.3333, 0.6667, 0.1117], ["Ga", 0.3333, 0.1667, 0.1117], ["Ga", 0.5, 0.5, 0.1117], ["Ga", 0.6667, 0.8333, 0.1117], ["Ga", 0.5, 0.0, 0.1117], ["Ga", 0.6667, 0.3333, 0.1117], ["Ga", 0.8333, 0.6667, 0.1117], ["Ga", 0.8333, 0.1667, 0.1117], ["N", 0.1667, 0.6667, 0.1254], ["N", 0.3333, 1.0, 0.1254], ["N", 0.1667, 0.1667, 0.1254], ["N", 0.3333, 0.5, 0.1254], ["N", 0.5, 0.8333, 0.1254], ["N", 0.5, 0.3333, 0.1254], ["N", 0.6667, 0.6667, 0.1254], ["N", 0.8333, 1.0, 0.1254], ["N", 0.6667, 0.1667, 0.1254], ["N", 0.8333, 0.5, 0.1254], ["N", 0.0, 0.8333, 0.1254], ["N", 1.0, 0.3333, 0.1254], ["Ga", 0.1667, 0.6667, 0.1675], ["Ga", 0.3333, 1.0, 0.1675], ["Ga", 0.1667, 0.1667, 0.1675], ["Ga", 0.3333, 0.5, 0.1675], ["Ga", 0.5, 0.8333, 0.1675], ["Ga", 0.5, 0.3333, 0.1675], ["Ga", 0.6667, 0.6667, 0.1675], ["Ga", 0.8333, 1.0, 0.1675], ["Ga", 0.6667, 0.1667, 0.1675], ["Ga", 0.8333, 0.5, 0.1675], ["Ga", 0.0, 0.8333, 0.1675], ["Ga", 1.0, 0.3333, 0.1675], ["N", 0.0, 0.5, 0.1813], ["N", 0.1667, 0.8333, 0.1813], ["N", 0.0, 0.0, 0.1813], ["N", 0.1667, 0.3333, 0.1813], ["N", 0.3333, 0.6667, 0.1813], ["N", 0.3333, 0.1667, 0.1813], ["N", 0.5, 0.5, 0.1813], ["N", 0.6667, 0.8333, 0.1813], ["N", 0.5, 0.0, 0.1813], ["N", 0.6667, 0.3333, 0.1813], ["N", 0.8333, 0.6667, 0.1813], ["N", 0.8333, 0.1667, 0.1813], ["Ga", 0.0, 0.5, 0.2233], ["Ga", 0.1667, 0.8333, 0.2233], ["Ga", 0.0, 0.0, 0.2233], ["Ga", 0.1667, 0.3333, 0.2233], ["Ga", 0.3333, 0.6667, 0.2233], ["Ga", 0.3333, 0.1667, 0.2233], ["Ga", 0.5, 0.5, 0.2233], ["Ga", 0.6667, 0.8333, 0.2233], ["Ga", 0.5, 0.0, 0.2233], ["Ga", 0.6667, 0.3333, 0.2233], ["Ga", 0.8333, 0.6667, 0.2233], ["Ga", 0.8333, 0.1667, 0.2233], ["N", 0.1667, 0.6667, 0.2371], ["N", 0.3333, 1.0, 0.2371], ["N", 0.1667, 0.1667, 0.2371], ["N", 0.3333, 0.5, 0.2371], ["N", 0.5, 0.8333, 0.2371], ["N", 0.5, 0.3333, 0.2371], ["N", 0.6667, 0.6667, 0.2371], ["N", 0.8333, 1.0, 0.2371], ["N", 0.6667, 0.1667, 0.2371], ["N", 0.8333, 0.5, 0.2371], ["N", 0.0, 0.8333, 0.2371], ["N", 1.0, 0.3333, 0.2371], ["H", 0.3333, 1.0, 0.259], ["H", 0.1667, 0.1667, 0.259], ["H", 0.3333, 0.5, 0.259], ["H", 0.5, 0.8333, 0.259], ["H", 0.6667, 0.6667, 0.259], ["H", 0.6667, 0.1667, 0.259], ["H", 0.8333, 0.5, 0.259], ["H", 0.0, 0.8333, 0.259], ["H", 1.0, 0.3333, 0.259], ["O", 0.0948, 0.9442, 0.8082], ["O", 0.9573, 0.3131, 0.9108], ["O", 0.901, 0.8542, 0.6846], ["O", 0.2634, 0.0817, 0.8551], ["O", 0.8236, 0.1841, 0.9582], ["O", 0.5261, 0.4718, 0.7713], ["Ta", 0.1341, 0.7602, 0.926], ["O", 0.0404, 0.681, 0.8279], ["O", 0.0005, 0.4673, 0.6422], ["O", 0.8271, 0.5068, 0.8563], ["O", 0.5196, 0.4557, 0.9094], ["O", 0.208, 0.4706, 0.8062], ["Ta", 0.4225, 0.7608, 0.8808], ["O", 0.8171, 0.6415, 0.6424], ["O", 0.2318, 0.0483, 0.6932], ["Hf", 0.6461, 0.6827, 0.7751], ["Ta", 0.5263, 0.8448, 0.7234], ["O", 0.35, 0.6954, 0.7373], ["Hf", 0.3498, 0.5029, 0.9396], ["Ta", 0.6794, 0.189, 0.6667], ["O", 0.0684, 0.1757, 0.8072], ["O", 0.6478, 0.8214, 0.7468], ["O", 0.8367, 0.1602, 0.6437], ["Ta", 0.5038, 0.3068, 0.9362], ["O", 0.6931, 0.3786, 0.7459], ["Ta", 0.8585, 0.5522, 0.7432], ["O", 0.2234, 0.8574, 0.7302], ["O", 0.6907, 0.8667, 0.9589], ["Ta", 0.1958, 0.1672, 0.6701], ["O", 0.0177, 0.0337, 0.6416], ["O", 0.3994, 0.1896, 0.9054], ["O", 0.7738, 0.7086, 0.8974], ["O", 0.9771, 0.579, 0.9083], ["Ta", 0.8435, 0.3583, 0.9324], ["O", 0.6169, 0.2715, 0.8013], ["Ta", 0.0624, 0.3153, 0.8319], ["O", 0.688, 0.1557, 0.9109], ["O", 0.4372, 0.6207, 0.9027], ["Ta", 0.1921, 0.7008, 0.7516], ["O", 0.1216, 0.8278, 0.8785], ["O", 0.1683, 0.337, 0.9599], ["O", 0.4921, 0.6991, 0.6906], ["Ta", 0.2063, 0.1346, 0.8208], ["O", 0.5369, 0.1631, 0.6913], ["Hf", 0.0439, 0.2008, 0.9273], ["O", 0.4031, 0.8858, 0.6905], ["Ta", 0.9689, 0.7513, 0.8016], ["O", 0.0409, 0.865, 0.9245], ["O", 0.4109, 0.6129, 0.8516], ["O", 0.9101, 0.6056, 0.7025], ["Ta", 0.7035, 0.5281, 0.8847], ["O", 0.365, 0.1849, 0.9614], ["O", 0.4818, 0.4584, 0.9614], ["O", 0.3541, 0.215, 0.7962], ["O", 0.9227, 0.1663, 0.8565], ["O", 0.5312, 0.0092, 0.9642], ["O", 0.2337, 0.3033, 0.8471], ["Hf", 0.8496, 0.9926, 0.6687], ["O", 0.7051, 0.3946, 0.9111], ["O", 0.5132, 0.8758, 0.9139], ["Ta", 0.7836, 0.3811, 0.8221], ["O", 0.6864, 0.8592, 0.6413], ["O", 0.0994, 0.4662, 0.8575], ["O", 0.5448, 0.0239, 0.6408], ["O", 0.3479, 0.6686, 0.6416], ["O", 0.6022, 0.9283, 0.8633], ["Ta", 0.2165, 0.0192, 0.8941], ["Ta", 0.9482, 0.7264, 0.6703], ["O", 0.3374, 0.6428, 0.9617], ["O", 0.1432, 0.7606, 0.9651], ["O", 0.4118, 0.1696, 0.742], ["O", 0.8202, 0.7067, 0.9607], ["O", 0.4809, 0.5081, 0.6421], ["O", 0.5649, 0.4729, 0.8566], ["O", 0.1699, 0.3409, 0.6435], ["Hf", 0.3825, 0.4436, 0.8748], ["O", 0.1083, 0.8015, 0.6465], ["Hf", 0.0778, 0.6328, 0.8673], ["O", 0.2974, 0.9362, 0.9191], ["Hf", 0.8549, 0.8492, 0.9329], ["O", 0.9155, 0.3337, 0.8117], ["O", 0.4961, 0.7026, 0.7969], ["Ta", 0.522, 0.3028, 0.77], ["O", 0.2577, 0.7381, 0.7894], ["O", 0.5071, 0.9885, 0.7391], ["O", 0.1673, 0.4837, 0.6896], ["O", 0.0176, 0.1721, 0.685], ["Hf", 0.3561, 0.5127, 0.6705], ["Ta", 0.0189, 0.3524, 0.6696], ["O", 0.3114, 0.1764, 0.6407], ["O", 0.8352, 0.5253, 0.7927], ["Ta", 0.7474, 0.1037, 0.875], ["Ta", 0.3317, 0.6528, 0.8156], ["O", 0.7727, 0.6581, 0.7466], ["O", 0.2421, 0.6915, 0.8998], ["O", 0.6592, 0.3171, 0.96], ["O", 0.6741, 0.9789, 0.6899], ["O", 0.8441, 0.2977, 0.6891], ["O", 0.0293, 0.5297, 0.7451], ["O", 0.9879, 0.0336, 0.9578], ["O", 0.3143, 0.3318, 0.6892], ["O", 0.2348, 0.3632, 0.9078], ["Ta", 0.3763, 0.0264, 0.7138], ["Ta", 0.6518, 0.9996, 0.9387], ["O", 0.1005, 0.0947, 0.9015], ["O", 0.7959, 0.7477, 0.8045], ["O", 0.7175, 0.2268, 0.8526], ["O", 0.0233, 0.7348, 0.7643], ["O", 0.8208, 0.0177, 0.9118], ["Hf", 0.5027, 0.8398, 0.6599], ["O", 0.6822, 0.3161, 0.6415], ["O", 0.9552, 0.4681, 0.9616], ["O", 0.3057, 0.7592, 0.8477]]}, "definitions": "The barrier for holes is the channel's valence edge less the insulator's, and that for electrons is the insulator's conduction edge less the channel's. By our own rule, the glass's valence edge passes over one filled level for every 20 anions, which in oxides usually puts it 0.2 to 0.7 eV under the highest, and with nitrogen can put it further. Its conduction edge passes over up to as many empty levels that are spread over fewer than ten atoms.", "run_times": ["r²SCAN and HSE06 on the channel's crystal (4 atoms): 11 s on 16 vCPUs (Intel Xeon).", "melt, quench and vibrations of the glass with PET-MAD, 6 runs (97 atoms): 1,628 to 2,008 s each on 4 vCPUs (AMD EPYC).", "r²SCAN relaxation of the glass in the DFT code, 6 runs (97 atoms): 129 to 604 s each on 16 vCPUs (AMD EPYC, Intel Xeon).", "levels of the glass in the DFT code, once with HSE06 and twice with dielectric-dependent PBE0, 6 runs (97 atoms): 219 to 440 s each on 16 vCPUs (AMD EPYC, Intel Xeon).", "melt and quench of the insulator on the channel with PET-MAD, 10 runs (281 atoms): 1,398 to 4,377 s each on 16 vCPUs (AMD EPYC).", "r²SCAN relaxation of the stack in the DFT code, 10 runs (371 atoms): 423 to 1,033 s each on 16 vCPUs (AMD EPYC, Intel Xeon)."]}